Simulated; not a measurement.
{"formula": "Zr2MoB6", "space_group": "P6/mmm", "property": "optical response and colour of a metal", "method": {"name": "r²SCAN", "program": "dft", "known_error": "In our tests on 21 metals, its reflectance near 633 nm missed the measured one by 4 percentage points in the median, but by 19 to 28 in copper, TiN and AuAl₂, and in an earlier test by 38 in VN."}, "notes": ["The spectrum is that of independent particles, without local fields or spin–orbit coupling. The free electrons' damping isn't calculated, but taken as 0.1 eV. The transitions between bands are smeared by 0.1 eV, and their lifetimes, which would smooth peaks and dips, are left out.", "A reflectance is a flat surface's at normal incidence, and the colour is that of its mirror reflection in daylight. They and ε are means over polarisations. The film is free-standing and has that mean ε, and the sunlight is AM1.5G. The sphere is far smaller than the wavelength, and a value for a range is a mean over photon energy.", "These are the figures of the magnetic order that is given, and can change much with that order. The plasma energy and colour can be far off if the moments are false.", "The lowest plasmon is taken as the first energy at which ε₁ rises through zero with an ε₂ under 2, or under 5 if that zero is sharp. The strongest peak of energy loss can lie far higher. Over 8 eV ε₁ often grazes zero, so the plasmon can be many eV wide, and another zero could have counted. Its energy hasn't been tested against measurement.", "The remaining notes are on the crystal's structure and ground state.", "r²SCAN can give a metal moments that are too large, or that the real one lacks, and can choose the wrong order."], "caution": "The crystal's structure or ground state is in some doubt; see the notes after the results.", "values": {"unscreened_plasma_energy_of_free_electrons_eV": 5.9, "least_unscreened_plasma_energy_over_polarisations_eV": 5.67, "polarisation_of_plasmon_and_onset": "none, as they are those of the mean ε", "lowest_plasmon_eV": 21.5, "interband_onset_eV": null, "reflectance_percent": {"450 nm": 44, "550 nm": 48, "633 nm": 50, "650 nm": 52}, "permittivity_at_633_nm": {"ε1": -1.2, "ε2": 14}, "interband_ε2": {"0.5 eV": 51, "0.75 eV": 35, "1 eV": 26, "1.25 eV": 20, "1.5 eV": 21, "2 eV": 14, "3 eV": 13, "5 eV": 11}, "plasmonic_quality_−ε1/ε2_at_633_nm": 0.08, "colour_CIELAB": {"L*": 74, "a*": 1, "b*": 3, "C*": 3}, "sunlight_absorbed_by_an_opaque_piece_percent": 40, "daylight_through_a_10_nm_film_percent": 30, "width_of_hyperbolic_range_eV": 0.0, "absorption_of_a_small_sphere_in_water_um2_per_um3": {"400 to 700 nm": 17, "700 to 1350 nm": 5.8}, "mean_interband_ε2_from_800_to_2500_nm": 28}, "structure": {"cell": {"a": 5.384, "c": 3.494}, "sites": [["Zr", "2c", "1/3", "2/3", 0], ["Mo", "1a", 0, 0, 0], ["B", "6k", 0.3287, 0, 0.5]], "relaxed_in": "r²SCAN", "starting_structure": "a calculated one from the Alexandria database"}, "ground_state": {"method": "r²SCAN", "program": "dft", "energy_above_hull_meV_per_atom": 69, "magnetic_order": "ferromagnetic", "kind_of_order_is_decided_in_this_method": false}, "notes_on_the_results": {"notes": ["The free electrons' plasma energy is 5.90 eV (6.0 across c and 5.7 along c). The mean ε₁ first rises through zero at 2.06 eV, but with an ε₂ of 15 that is too damped to count as a plasmon. The lowest zero that is sharp, or has little loss, is the plasmon at 21.50 eV.", "The mean ε₂ of the transitions between bands is already over 1 at 0.3 eV, the lowest energy that is looked at, so no onset is given. A clear window, in which it stays under 1 just above the plasmon, is looked for only where the plasmon lies under 5 eV.", "At 633 nm, by axis, ε is −2.0 + 11i across c and 0.64 + 20i along c. Depending on the polarisation, it reflects 48% across c and 53% along c, a contrast of 5 points.", "The absorption of a small sphere of it in water has no strong, clear peak between 0.5 and 5 eV, but rises to 42 μm² per μm³ by 5 eV. The sphere's plasmon needs ε₁ near −3.5 and a small ε₂.", "From 5.18 eV to 6.40 eV, ε₁ is negative for one polarisation and positive for another, and that is the widest of several such stretches. But to count as hyperbolic it has to be larger in size than ε₂ in both, and no such range is 0.05 eV wide. Within that stretch it comes nearest at 5.64 eV, where ε is 2.5 + 9.1i across c and −4.6 + 12i along c.", "The remaining notes are on the crystal's structure and ground state.", "The magnetic order is undecided, since the lowest states are too close to rank with confidence."]}, "run_times": {"this_property": ["r²SCAN single point with independent-particle optics (9 atoms, 1,400 k-points, 77 bands, k·p interpolation between the k-points, spin-polarised): 3.2 min on 4 vCPUs (Intel Xeon)."]}}